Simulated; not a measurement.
{"formula": "Ti2AuGa2", "space_group": "P4/mbm", "property": "relaxed structure and formation energy", "method": {"name": "r²SCAN", "program": "our DFT code", "known_error": "On alloys and other crystals with few anions or none in our tests, it missed measured formation enthalpies by 0.05 eV per atom and volumes by 1.5% on average. Its competing phases and elements may have used any of our builds. Put on one zero, their energies agreed within 0.13 meV per atom in nine of ten, but about one magnetic run in fifty ended in another state."}, "notes": ["A learned potential took the relaxation's first steps, and DFT finished it. No distortion of lower symmetry was looked for, except any that an order of spins or orbitals brings, so the crystal may be unstable against one.", "The values with spin–orbit coupling rest on a further run, with no atom moved. All the others leave it out. In our tests on six compounds, our DFT code and VASP differed by 0.01 eV per atom on average in the coupling's effect on the formation energy.", "The hull is built from a list of measured and predicted phases of these elements, in the same method. Most of those were relaxed by a learned potential and then loosely by DFT, which in a few left the potential's cell as it was.", "In our tests the cohesive energies of 22 transition metals missed by 0.4 eV per atom on average, and a compound carries its elements' errors in proportion.", "The states at the Fermi level are averaged over about 0.1 eV.", "The formation energy is relative to ω-Ti (lower in r²SCAN than its usual form), fcc Au and α-Ga.", "Our list of phases has no other structure of this formula, so none was compared."], "values": {"formation_energy_eV_per_atom": -0.475, "energy_above_hull_meV_per_atom": 31, "cohesive_energy_eV_per_atom": 4.17, "band_gap_eV": 0.0, "states_at_fermi_level_per_eV_per_atom": 0.4, "unenhanced_sommerfeld_coefficient_mJ_per_K2_per_mol_of_atoms": 0.94, "density_g_per_cm3": 8.81, "volume_Å3_per_atom": 16.28, "magnetic_order": "none", "formation_energy_with_spin_orbit_eV_per_atom": -0.492, "band_gap_with_spin_orbit_eV": 0.0, "states_at_fermi_level_with_spin_orbit_per_eV_per_atom": 0.4, "dimensions_of_bonding": 3, "is_polar": false, "nearest_neighbours_Å": {"Ga–Ga": 2.46, "Au–Ga": 2.51, "Ti–Ga": 2.69}, "neighbours": {"Ti": "6 Ga (2 at 2.69 and 4 at 2.75 Å), 5 Ti (1 at 2.97 and 4 at 3.42 Å) and 4 Au at 3.11 Å", "Au": "4 Ga at 2.51 Å and 8 Ti at 3.11 Å [cuboctahedron]", "Ga": "1 Ga at 2.46 Å, 2 Au at 2.51 Å and 6 Ti (2 at 2.69 and 4 at 2.75 Å)"}, "shortest_distances_of_other_pairs_Å": {"Au–Au": 3.91}, "lowest_mixture_of_other_formulas": [{"formula": "Ti2Ga3", "space_group": "P4/m", "share_of_atoms": 0.5, "formation_energy_eV_per_atom": -0.507, "structure_is_from": "the Materials Project"}, {"formula": "TiAu2", "space_group": "Cmcm", "share_of_atoms": 0.3, "formation_energy_eV_per_atom": -0.489, "structure_is_from": "our own calculations"}, {"formula": "TiGa", "space_group": "P4/mmm", "share_of_atoms": 0.2, "formation_energy_eV_per_atom": -0.527, "structure_is_from": "the Materials Project"}], "energy_above_that_mixture_meV_per_atom": 31}, "structure": {"cell": {"a": 6.452, "c": 3.912}, "sites": [["Ti", "4g", 0.1627, 0.6627, 0], ["Au", "2b", 0, 0, 0.5], ["Ga", "4h", 0.3653, 0.8653, 0.5]], "relaxed_in": "r²SCAN", "before_relaxation": {"source": "a calculated one from the Alexandria database", "space_group": "P4/mbm", "cell": {"a": 6.535, "c": 3.897}, "sites": [["Ti", "4g", 0.1627, 0.6627, 0], ["Au", "2b", 0, 0, 0.5], ["Ga", "4h", 0.3654, 0.8654, 0.5]]}}, "notes_on_the_results": {"notes": ["No lower state came from starting with parallel or opposed spins."]}, "run_times": {"relaxation_and_ground_state": ["The learned potential PET-MAD, first guess at the structure, which DFT may not use (10 atoms): 16 s on 4 vCPUs (AMD EPYC).", "Our DFT code, r²SCAN single point, 10 runs: from 10 s (10 atoms, 54 k-points, spin-polarised) to 33 s (20 atoms, 96 k-points, spin-polarised, light settings) on 4 vCPUs (AMD EPYC), summing to 3.2 min.", "Our DFT code, r²SCAN single point (20 atoms, 96 k-points, spin-polarised, light settings): 22 s on 16 vCPUs (AMD EPYC).", "Our DFT code, r²SCAN relaxation (10 atoms, 216 k-points, 5 steps): 20 s on 4 vCPUs (AMD EPYC).", "Our DFT code, r²SCAN single point with band energies (10 atoms, 252 k-points, bands at 148 k-points): 8 s on 16 vCPUs (AMD EPYC).", "Our DFT code, r²SCAN single point with density of states (10 atoms, 128 k-points, 1,024-point k-mesh for the density of states): 18 s on 4 vCPUs (AMD EPYC).", "Our DFT code, r²SCAN+SOC single point with density of states (10 atoms, 128 k-points, 1,024-point k-mesh for the density of states): 19 s on 16 vCPUs (AMD EPYC).", "Together these used 30 vCPU-minutes."]}}